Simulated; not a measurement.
{"material": "amorphous SiO₂/largely crystalline HfO₂ with an oxide layer of 75% Pm and 25% Ce", "family": "dipole layers between amorphous silica and largely crystalline hafnia", "design": {"dopant": "Ce", "codopant": "Pm", "share": 75}, "added_cations_1e14_per_cm2": {"Ce": 1.81, "Pm": 5.44}, "method": "Learned potentials made this structure. NEP89 quenched the two films, and PET-MAD relaxed them, and then, with every mass set to 25 u, melted the middle of the stack at 5000 K, held it at 3200 K for 4.5 ps, cooled it to 1400 K in 9 ps and then to 100 K, and relaxed it. r²SCAN in our DFT code at 500 eV (PAW, Γ point, dipole correction) then relaxed it for up to 12 steps, towards 0.12 eV/Å. Atoms tagged 0 stayed where the potentials put them, and those tagged 2 moved as one body. The undoped stacks' and crystalline oxides' values were calculated beforehand in our DFT code, with the same PAW files. A threshold shift is the vacuum step of a blank, which is the same stack with a layer of HfO₂, less this stack's. The learned potential is poor for open 4f shells, so it melted La in place of Pm, and only the DFT relaxation tells the two apart. There Pm is trivalent, with its 4f electrons held in the core, so their levels are left out of the gap.", "check_against_measurements": "This method missed its check: for six elements, differences between mean shifts were 0.32 V off, where 0.25 was allowed and predicting no change gives 0.44. That supports a large change's direction, and not its size. The other quantities are unchecked. No measured shift was compared for Ce. No measured shift was compared for Pm.", "limits": "There is no silicon channel, gate metal or fixed charge, and the layer was put at the interface by hand. The potentials have no explicit long-range electrostatics. PET-MAD's energies favour large dipoles more than r²SCAN's do, so it probably exaggerates differences between layers. The slab's free faces can set its gap. The melt's height is fixed by an assumed volume for each oxide, which the added thickness mostly repeats.", "note": "This is one small glass. Its step scatters from glass to glass by 0.6 to 1.2 V, depending on the layer, so only the mean of many is a prediction. A state's shares are as our DFT code divides it among the atoms, and another division would give other shares.", "caution": "Some of these results are doubtful; see the notes after them.", "zero_of_the_shifts": "The blank only adds HfO₂ to HfO₂, which should shift nothing, yet its vacuum step lies 0.26 ± 0.05 V from that of the stack with no layer, for an unknown cause. So the zero of these shifts is unsure by about that much, and those from the blank were mostly more negative than the measured ones.", "threshold_shift_of_all_cells_V": {"mean": -0.546, "standard_error": 0.064, "cells": 127, "mean_from_the_stack_with_no_layer": -0.279}, "r2SCAN": {"vacuum_step_hafnia_less_silica_eV": -1.143, "slab_gap_eV": 2.047, "highest_filled_state_shares": {"O": 0.92, "Si": 0.0, "Hf": 0.04, "Pm": 0.01, "Ce": 0.03}, "lowest_empty_state_shares": {"O": 0.05, "Si": 0.0, "Hf": 0.0, "Pm": 0.0, "Ce": 0.95}, "threshold_shift_V": -0.501, "largest_force_left_eV_per_angstrom": 0.12, "dopants": {"Ce": {"effective_coordination_number": 6.54, "oxygen_bond_angstrom": 2.299, "share_of_its_oxygens_on_Si": 0.0, "share_of_its_oxygens_on_Hf": 1.0}, "Pm": {"effective_coordination_number": 4.9, "oxygen_bond_angstrom": 2.342, "share_of_its_oxygens_on_Si": 0.46, "share_of_its_oxygens_on_Hf": 0.62}}, "Si_O_Si_bridges": 42, "oxygens_on_one_Si": 12, "O_O_bonds": 0}, "structure_from_the_learned_potentials": {"cell_angstrom": [10.5, 10.5, 30.0], "elements": "O O O O O O Si Si Si O O O Si O Si Si Si Si O O O O O Si O O O Si O O Si O O O Si O O O Si O O Si O O O O O Si Si O Si O O O O O Si O O Si O Si O Si Si Si O O Si O O O O Hf Hf O Hf Hf O O Hf O O O Hf O O O O O O O Hf O Hf O O O O O Hf Hf O O O Hf Hf Hf O Hf O Hf O O O Hf O Hf O O O O O Hf O O O O O Hf O O Hf O Hf O O O Hf O O Hf Hf O O O Pm Pm O O Pm O Pm O Ce O O Pm O O O Pm Ce O O", "tags": "110011000000110100011000011101011011011011000001000010111000010101010111122221121222212121222121212221222112111121121212212111122212111111112212111111111111111111111", "positions_angstrom": [[8.365, 4.172, 12.348], [3.304, 5.617, 11.024], [2.245, 6.961, 6.222], [9.739, 0.756, 5.436], [2.599, 9.857, 12.078], [10.157, 1.91, 15.097], [4.377, 3.445, 7.004], [8.325, 4.834, 6.784], [2.793, 5.748, 7.151], [3.972, 4.904, 6.372], [1.731, 2.239, 9.074], [9.006, 8.667, 5.764], [6.405, 0.969, 12.048], [6.763, 0.065, 13.295], [6.05, 4.673, 9.012], [8.94, 1.973, 16.216], [5.438, 9.182, 6.84], [8.047, 7.608, 6.561], [8.058, 1.578, 7.207], [1.428, 3.834, 11.116], [3.633, 8.086, 10.458], [2.16, 9.079, 7.973], [0.265, 2.458, 7.012], [9.608, 6.411, 8.795], [4.755, 3.789, 8.564], [7.121, 3.947, 10.016], [1.266, 5.826, 12.804], [1.385, 0.266, 12.686], [3.973, 8.956, 6.165], [5.793, 4.56, 12.943], [6.451, 1.424, 7.084], [7.449, 1.714, 15.619], [3.192, 3.925, 13.027], [10.213, 9.863, 7.643], [8.228, 3.247, 10.99], [9.685, 2.909, 10.278], [1.187, 9.284, 5.566], [5.512, 6.05, 9.721], [4.735, 3.375, 13.325], [9.506, 5.06, 7.897], [9.479, 6.274, 10.388], [2.278, 4.864, 12.005], [5.422, 9.258, 8.483], [1.712, 4.614, 7.623], [3.032, 2.526, 6.89], [6.487, 8.022, 6.434], [5.645, 2.652, 6.372], [3.975, 6.586, 9.932], [9.346, 2.083, 6.346], [3.34, 6.514, 8.463], [2.411, 8.58, 6.437], [6.914, 4.845, 7.631], [7.64, 1.827, 11.462], [8.411, 7.38, 8.17], [1.108, 9.33, 10.126], [0.247, 9.793, 13.361], [0.786, 2.528, 10.456], [0.404, 7.352, 8.566], [8.251, 6.157, 5.847], [1.647, 2.975, 7.645], [6.047, 0.08, 6.281], [2.754, 9.455, 10.514], [5.942, 1.275, 8.617], [7.346, 4.967, 13.39], [10.173, 9.781, 6.022], [5.193, 0.065, 9.423], [8.738, 3.546, 5.863], [3.586, 0.117, 9.73], [0.667, 8.96, 8.587], [5.171, 2.025, 12.495], [1.945, 8.064, 18.718], [4.563, 2.925, 14.886], [1.764, 6.086, 16.961], [2.088, 4.396, 23.032], [9.085, 4.39, 23.038], [0.336, 0.254, 22.74], [0.342, 6.979, 24.133], [7.21, 8.17, 20.444], [5.657, 1.651, 20.602], [7.339, 5.505, 22.753], [9.003, 0.17, 19.088], [7.339, 0.256, 22.747], [5.591, 5.836, 24.564], [0.321, 2.976, 22.549], [3.838, 1.726, 24.133], [5.646, 4.189, 20.934], [2.086, 0.586, 24.55], [2.084, 3.702, 20.827], [5.585, 3.024, 24.517], [2.1, 9.433, 20.863], [2.096, 8.279, 24.496], [3.855, 8.228, 22.545], [0.333, 1.728, 24.132], [10.468, 6.474, 19.263], [3.846, 6.981, 24.132], [1.69, 9.018, 16.286], [9.092, 8.277, 24.51], [7.184, 4.076, 18.854], [2.092, 5.84, 24.556], [2.08, 3.026, 24.499], [5.592, 9.641, 23.028], [0.548, 8.11, 20.383], [9.088, 0.581, 24.558], [3.841, 0.256, 22.738], [5.596, 8.278, 24.508], [7.358, 2.746, 20.423], [5.584, 0.302, 19.031], [5.591, 4.39, 23.041], [7.688, 6.497, 19.424], [4.004, 2.86, 20.429], [0.334, 3.908, 18.798], [5.739, 5.555, 19.273], [5.583, 0.581, 24.556], [5.863, 5.949, 17.203], [7.322, 4.732, 14.984], [7.336, 1.727, 24.14], [3.954, 6.574, 18.919], [9.087, 9.64, 23.031], [7.386, 1.447, 18.778], [9.094, 5.834, 24.562], [3.846, 2.977, 22.552], [1.718, 1.117, 16.634], [3.843, 5.503, 22.748], [0.322, 7.603, 17.225], [5.528, 9.457, 20.875], [9.712, 8.576, 15.73], [9.404, 0.578, 17.023], [9.079, 3.024, 24.516], [7.334, 2.974, 22.555], [2.09, 9.645, 23.025], [9.109, 9.157, 20.834], [0.338, 5.502, 22.747], [3.767, 8.08, 20.372], [0.488, 1.075, 19.38], [0.178, 2.749, 20.455], [8.984, 1.522, 20.707], [7.251, 9.433, 18.868], [5.582, 8.572, 15.688], [9.064, 4.99, 18.558], [2.133, 6.75, 20.855], [0.336, 8.227, 22.547], [7.344, 6.981, 24.139], [0.314, 10.287, 15.432], [7.345, 8.226, 22.55], [5.884, 10.49, 10.863], [5.161, 1.114, 17.25], [5.484, 0.325, 15.103], [3.857, 7.601, 16.836], [7.9, 6.523, 13.309], [4.221, 9.236, 18.611], [9.965, 7.126, 12.36], [8.886, 3.357, 17.066], [7.467, 7.134, 15.771], [3.475, 1.207, 19.458], [2.055, 5.408, 19.081], [1.964, 1.019, 14.007], [9.247, 6.246, 17.01], [1.858, 2.835, 15.319], [0.896, 1.29, 11.503], [5.532, 6.982, 20.705], [4.167, 4.029, 18.807], [6.225, 3.392, 16.722], [2.098, 10.429, 18.427], [10.294, 9.096, 18.586], [9.083, 4.108, 20.762]]}, "structure_after_r2SCAN": {"cell_angstrom": [10.5, 10.5, 30.0], "elements": "O O O O O O Si Si Si O O O Si O Si Si Si Si O O O O O Si O O O Si O O Si O O O Si O O O Si O O Si O O O O O Si Si O Si O O O O O Si O O Si O Si O Si Si Si O O Si O O O O Hf Hf O Hf Hf O O Hf O O O Hf O O O O O O O Hf O Hf O O O O O Hf Hf O O O Hf Hf Hf O Hf O Hf O O O Hf O Hf O O O O O Hf O O O O O Hf O O Hf O Hf O O O Hf O O Hf Hf O O O Pm Pm O O Pm O Pm O Ce O O Pm O O O Pm Ce O O", "tags": "110011000000110100011000011101011011011011000001000010111000010101010111122221121222212121222121212221222112111121121212212111122212111111112212111111111111111111111", "positions_angstrom": [[8.42, 4.049, 12.295], [3.355, 5.586, 10.998], [2.245, 6.961, 6.222], [9.739, 0.756, 5.436], [2.713, 9.855, 11.97], [10.415, 1.88, 14.914], [4.377, 3.445, 7.004], [8.325, 4.834, 6.784], [2.793, 5.748, 7.151], [3.972, 4.904, 6.372], [1.731, 2.239, 9.074], [9.006, 8.667, 5.764], [6.447, 0.995, 11.939], [6.887, 0.113, 13.163], [6.05, 4.673, 9.012], [9.228, 1.904, 16.042], [5.438, 9.182, 6.84], [8.047, 7.608, 6.561], [8.058, 1.578, 7.207], [1.476, 3.79, 11.175], [3.678, 8.082, 10.411], [2.16, 9.079, 7.973], [0.265, 2.458, 7.012], [9.608, 6.411, 8.795], [4.755, 3.789, 8.564], [7.135, 3.956, 9.995], [1.34, 5.868, 12.765], [1.454, 0.192, 12.551], [3.973, 8.956, 6.165], [5.89, 4.631, 12.934], [6.451, 1.424, 7.084], [7.723, 1.612, 15.502], [3.285, 3.944, 13.035], [10.213, 9.863, 7.643], [8.268, 3.207, 10.899], [9.736, 2.933, 10.202], [1.187, 9.284, 5.566], [5.54, 6.06, 9.702], [4.861, 3.403, 13.278], [9.506, 5.06, 7.897], [9.518, 6.303, 10.395], [2.332, 4.862, 12.002], [5.422, 9.258, 8.483], [1.712, 4.614, 7.623], [3.032, 2.526, 6.89], [6.487, 8.022, 6.434], [5.645, 2.652, 6.372], [4.004, 6.577, 9.915], [9.346, 2.083, 6.346], [3.34, 6.514, 8.463], [2.411, 8.58, 6.437], [6.914, 4.845, 7.631], [7.693, 1.749, 11.242], [8.411, 7.38, 8.17], [1.125, 9.317, 10.117], [0.353, 9.659, 13.188], [0.811, 2.529, 10.447], [0.404, 7.352, 8.566], [8.251, 6.157, 5.847], [1.647, 2.975, 7.645], [6.047, 0.08, 6.281], [2.791, 9.44, 10.418], [5.942, 1.275, 8.617], [7.488, 4.907, 13.329], [10.173, 9.781, 6.022], [5.178, 0.07, 9.398], [8.738, 3.546, 5.863], [3.564, 0.131, 9.622], [0.667, 8.96, 8.587], [5.281, 2.123, 12.35], [2.304, 7.96, 18.488], [4.737, 2.901, 14.825], [2.149, 6.014, 16.72], [2.434, 4.292, 22.793], [9.431, 4.285, 22.799], [0.682, 0.15, 22.502], [0.687, 6.875, 23.895], [7.551, 8.07, 20.205], [6.006, 1.566, 20.405], [7.685, 5.4, 22.515], [9.354, 0.074, 18.891], [7.685, 0.151, 22.508], [5.936, 5.731, 24.326], [0.666, 2.872, 22.311], [4.183, 1.622, 23.894], [5.979, 4.099, 20.702], [2.432, 0.482, 24.312], [2.431, 3.617, 20.582], [5.931, 2.92, 24.279], [2.443, 9.33, 20.627], [2.442, 8.175, 24.258], [4.201, 8.124, 22.306], [0.678, 1.623, 23.894], [10.81, 6.385, 19.011], [4.192, 6.877, 23.894], [2.028, 8.934, 16.074], [9.438, 8.172, 24.272], [7.486, 3.984, 18.615], [2.438, 5.735, 24.318], [2.426, 2.922, 24.261], [5.938, 9.537, 22.79], [0.894, 8.005, 20.146], [9.434, 0.477, 24.319], [4.187, 0.151, 22.5], [5.942, 8.173, 24.269], [7.7, 2.657, 20.194], [5.93, 0.214, 18.855], [5.937, 4.286, 22.802], [8.017, 6.412, 19.163], [4.343, 2.762, 20.2], [0.678, 3.815, 18.559], [6.067, 5.466, 19.05], [5.929, 0.477, 24.317], [6.126, 5.854, 16.986], [7.518, 4.609, 14.908], [7.681, 1.623, 23.901], [4.287, 6.471, 18.713], [9.433, 9.536, 22.792], [7.728, 1.345, 18.578], [9.44, 5.73, 24.323], [4.191, 2.872, 22.313], [2.005, 1.041, 16.484], [4.189, 5.399, 22.51], [0.657, 7.5, 16.988], [5.869, 9.362, 20.639], [10.016, 8.465, 15.537], [9.725, 0.507, 16.829], [9.425, 2.92, 24.277], [7.679, 2.87, 22.316], [2.436, 9.541, 22.786], [9.454, 9.055, 20.596], [0.684, 5.398, 22.509], [4.102, 7.978, 20.144], [0.836, 0.978, 19.181], [0.526, 2.659, 20.217], [9.33, 1.442, 20.491], [7.594, 9.343, 18.648], [5.955, 8.464, 15.613], [9.393, 4.89, 18.33], [2.466, 6.648, 20.628], [0.681, 8.122, 22.309], [7.69, 6.877, 23.901], [0.608, 10.203, 15.278], [7.691, 8.121, 22.311], [5.824, 10.471, 10.848], [5.468, 1.1, 17.121], [5.945, 0.132, 15.126], [4.169, 7.495, 16.696], [8.095, 6.45, 13.298], [4.565, 9.135, 18.364], [10.076, 7.177, 12.346], [9.167, 3.275, 16.895], [7.722, 6.922, 15.668], [3.823, 1.078, 19.305], [2.395, 5.306, 18.847], [2.058, 0.867, 13.894], [9.584, 6.126, 16.772], [2.105, 2.717, 15.113], [0.904, 1.259, 11.452], [5.88, 6.892, 20.482], [4.514, 3.911, 18.564], [6.493, 3.269, 16.576], [2.454, 10.338, 18.212], [10.656, 9.013, 18.353], [9.422, 4.022, 20.518]]}, "notes_on_the_results": {"known_limit": "Where our DFT code holds a lanthanide's 4f shell in the core, it uses pslibrary's PAW files with an added f projector. That projector was set by agreement with VASP, so a repeat in VASP isn't wholly independent. "}, "run_times": ["melt and quench of 2 cells with the learned potential PET-MAD, 64 runs (165 atoms): 2,588 to 6,067 s each on 4 vCPUs (AMD EPYC, Intel Xeon).", "r²SCAN relaxation in our DFT code, 128 runs (165 atoms): 529 to 2,604 s each on 16 vCPUs (AMD EPYC, Intel Xeon).", "HSE06 single point in our DFT code, 4 runs (165 atoms): 817 to 1,322 s each on 16 vCPUs (AMD EPYC, Intel Xeon)."]}